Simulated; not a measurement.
{"formula": "Cu3Mo2O9", "space_group": "Pnma", "property": "refractive index and optical absorption", "method": {"name": "r²SCAN by independent particles, moved to HSE06's gap, without excitons, local fields, phonons or spin–orbit coupling", "program": "dft", "known_error": "We have no test on magnets, and in our tests on 54 other crystals with direct gaps over 1.2 eV, it missed the refractive index measured below the gap by 3% on average."}, "notes": ["The onsets share the error of HSE06's gap. In our tests on nine magnetic oxides of copper, HSE06's gap was always wider than the measured one, by 1.4 eV on average.", "The remaining notes are on the crystal's structure and ground state.", "A real form can lie above another if it is made at high pressure or temperature. DFT can also misrank two forms, as r²SCAN puts rutile above anatase, and hcp Co above bcc.", "r²SCAN can choose the wrong magnetic order, or give one to a crystal that really has none."], "caution": "Some of these results are doubtful; see the notes after them.", "structure": {"cell": {"a": 7.776, "b": 6.836, "c": 14.595}, "sites": [["Cu", "4a", 0, 0, 0], ["Cu", "4c", 0.156, 0.25, 0.1344], ["Cu", "4c", 0.3022, 0.25, 0.9327], ["Mo", "4c", 0.1379, 0.25, 0.3813], ["Mo", "4c", 0.2493, 0.25, 0.6583], ["O", "4c", 0.0435, 0.25, 0.607], ["O", "4c", 0.0932, 0.25, 0.0066], ["O", "4c", 0.176, 0.25, 0.2625], ["O", "4c", 0.2232, 0.25, 0.7749], ["O", "4c", 0.4185, 0.25, 0.0975], ["O", "8d", 0.1279, 0.5373, 0.1231], ["O", "8d", 0.2313, 0.0358, 0.431]], "relaxed_in": "r²SCAN", "starting_structure": "a calculated one from the Materials Project"}, "values": {"refractive_index_at_long_wavelengths": 2.06, "electronic_permittivity": 4.23, "refractive_index_at_589_nm": 2.13, "refractive_index_at_589_nm_by_polarisation": {"along a": 2.08, "along b": 2.18, "along c": 2.13}, "birefringence_at_long_wavelengths": 0.076, "birefringence_at_589_nm": 0.1, "abbe_number": 19, "onset_of_direct_absorption_at_1_per_μm_eV": 3.51, "onset_above_band_gap_eV": 0.07, "onset_of_direct_absorption_at_10_per_μm_eV": 3.62, "direct_absorption_at_589_nm_per_μm": 0, "efficiency_of_an_ideal_solar_cell_0.5_μm_thick_by_direct_absorption_percent": 1.2}, "ground_state": {"method": "r²SCAN", "program": "dft", "energy_above_hull_meV_per_atom": 10, "magnetic_order": "antiferromagnetic"}, "notes_on_the_results": {"notes": ["Every transition is moved up by 2.26 eV, which makes the least direct gap 3.47 eV, as in HSE06. The band gap in HSE06 is 3.45 eV, and without phonons nothing is absorbed between the two.", "The transition across r²SCAN's least direct gap, at Γ, is forbidden or nearly so: its Kane energy 2|p|²/m is under 0.01 eV. The first transition at that point whose mean Kane energy is 1 eV or more lies 3.01 eV higher.", "The polarisations' onsets lie close together: their spread, from where one reaches 1 per μm to where all do, is 0.04 eV.", "Up to 10 eV, the mean ε₂, smoothed, has peaks of 2.1 at 4.0 eV, 1.9 at 4.6 eV, 3.6 at 5.8 eV and 5.4 at 8.1 eV.", "The shift exceeds the gap that it corrects, so the strength of the absorption near the edge is uncertain. Where that absorption is strong, the index is uncertain too, even at long wavelengths. In a magnet one shift for all transitions is crude, and those within an ion's own shell, which colour many such crystals, are missing. Its magnetic order, with its orbitals, has less symmetry than the given structure, and so adds to any difference between polarisations. Domains, or warmth, would average that part out.", "The remaining notes are on the crystal's structure and ground state.", "The crystal's relaxation began in space group Pna2_1 with 56 atoms in the primitive cell, and ended within 0.03 Å of the higher symmetry of space group Pnma.", "Another structure of this formula, one from the Materials Project in space group P-1, lies 7 meV per atom below the crystal.", "In its magnetic order, a distortion shifts atoms by up to 0.01 Å, which is averaged out in the structure that is given.", "Without a U, the gap in r²SCAN of a compound with moments on an open d shell can be several times too narrow."]}, "run_times": {"this_property": ["HSE06 single point with band energies (56 atoms, 8 k-points, bands at 5 k-points, spin-polarised): 6.2 min on 32 vCPUs (AMD EPYC).", "r²SCAN single point with independent-particle optics, 2 runs (56 atoms, 60 k-points, spin-polarised): 11 min (1 k-point for the optics, 111 empty bands) and 85 min (206 empty bands) on 16 vCPUs (AMD EPYC).", "Together these used 29 vCPU-hours."]}}